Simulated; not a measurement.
{"formula": "Sr2VN3", "space_group": "Cmce", "property": "band gap under pressure", "method": {"name": "r²SCAN, from cells of slightly less and more volume with the shape and atoms relaxed, at 0 K", "program": "dft", "known_error": "In our tests of r²SCAN on nine mostly stiff crystals without moments, the gap's dE/d ln V was on average 1.0 eV from the measured one and its dE/dP 7 meV per GPa, though a soft crystal's error per GPa can be many times that."}, "notes": ["The remaining notes are on the crystal's structure and ground state.", "The gap in r²SCAN is typically 20 to 30% too narrow, by our tests."], "caution": "Some of these results are doubtful; see the notes after them.", "values": {"gap_slope_with_pressure_meV_per_GPa": null, "gap_slope_with_log_volume_eV": null, "least_direct_gap_slope_with_log_volume_eV": null, "hydrostatic_bulk_modulus_GPa": 92.1}, "structure": {"cell": {"a": 5.702, "b": 11.004, "c": 12.299}, "sites": [["Sr", "8f", 0, 0.0532, 0.1456], ["Sr", "8f", 0, 0.1391, 0.5775], ["V", "8f", 0, 0.2475, 0.3363], ["N", "8e", 0.25, 0.2872, 0.25], ["N", "8f", 0, 0.0893, 0.3664], ["N", "8f", 0, 0.1605, 0.9536]], "relaxed_in": "r²SCAN", "starting_structure": "a guess, made by putting other elements into another crystal's structure, and relaxing or resizing it with learned potentials"}, "ground_state": {"method": "r²SCAN", "program": "dft", "energy_above_hull_meV_per_atom": 0, "band_gap_eV": 1.83, "magnetic_order": "none"}, "notes_on_the_results": {"notes": ["With 2% less and more volume (steps of 0.02 in ln V), and the shape and atoms relaxed, the pressure changes by +1.92 and −1.77 GPa, which is a bulk modulus of 92.1 GPa. Each 1% of volume changes a by 0.37%, b by 0.37% and c by 0.26%.", "The r²SCAN gap changes by +29 meV when squeezed and by −48 meV when stretched. Those make no single slope. The squeezed side alone gives a dE/d ln V of −1.46 eV and the stretched side −2.40, and neither counts as a result.", "The least direct gap changes by +29 meV when squeezed and by −48 meV when stretched. Those make no single slope. The squeezed side alone gives a dE/d ln V of −1.46 eV and the stretched side −2.40, and neither counts as a result.", "Its elastic constants didn't settle whether the structure is mechanically stable, and these results are for it with its symmetry kept."]}, "run_times": {"this_property": ["r²SCAN relaxation in a fixed cell, 6 runs (24 atoms, 120 k-points): from 13 s (1 step) to 32 s (5 steps) on 16 vCPUs, summing to 2.2 min.", "r²SCAN single point with band energies, 3 runs (24 atoms): from 10 s (32 k-points, bands at 52 k-points) to 34 s (24 k-points, bands at 52 k-points) on 16 vCPUs, summing to 54 s.", "Together these used 50 vCPU-minutes."]}}